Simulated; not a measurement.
{"formula": "NiPd14Zn", "space_group": "Amm2", "property": "electric field gradients and quadrupole couplings", "method": {"name": "r²SCAN", "program": "our DFT code", "known_error": "In our tests on 74 crystals, none a known magnet or with a U, 83 quadrupole couplings lay typically 10% from the measured ones, but small ones can be far off, and in four salts with nearly degenerate d orbitals Fe's Mössbauer splittings were mostly 1.6 to 3 times too large."}, "notes": ["The gradients are for atoms at rest. Vzz is the tensor's principal value of largest size. A coupling is the size of eQVzz/h, for the isotope's tabulated quadrupole moment Q (Stone, IAEA, INDC(NDS)-0833, 2021). A site's number counts its element's sites in the structure's order.", "The gradient at Ni is less sure than the known error says. In our repeats of gradients over 0.3 × 10²¹ V/m² that passed our other checks, our DFT code's and VASP's sizes differed by over a quarter at 17 of 48 sites of Ni and 12 of 44 of Ir, against 4% of all others.", "The gradients are those of the magnetic state, whose order, uneven filling of the orbitals or slight distortion can give a site a gradient or an asymmetry that the structure's symmetry forbids. Where it makes a site's atoms differ, the largest is given. An NQR line leaves out the hyperfine field of that order, which would split it.", "The remaining notes are on the crystal's structure and ground state.", "r²SCAN can give a metal moments that are too large, or that the real one lacks, and can choose the wrong order."], "caution": "Some of these results are doubtful; see the notes after them.", "values": {"sites": {"Ni": {"Vzz_1e21_V_per_m2": -3.0, "asymmetry": 0.07, "isotope": "61Ni", "quadrupole_coupling_size_MHz": 11.8, "highest_NQR_line_MHz": 5.89}, "Pd1": {"Vzz_1e21_V_per_m2": -1.36, "asymmetry": 0.14, "isotope": "105Pd", "quadrupole_coupling_size_MHz": 21.7, "highest_NQR_line_MHz": 6.5}, "Pd2": {"Vzz_1e21_V_per_m2": -2.13, "asymmetry": 0.57, "isotope": "105Pd", "quadrupole_coupling_size_MHz": 34.1, "highest_NQR_line_MHz": 9.68}, "Pd3": {"Vzz_1e21_V_per_m2": 1.09, "asymmetry": 0.85, "isotope": "105Pd", "quadrupole_coupling_size_MHz": 17.4, "highest_NQR_line_MHz": 4.72}, "Pd4": {"Vzz_1e21_V_per_m2": 0.75, "asymmetry": 0.71, "isotope": "105Pd", "quadrupole_coupling_size_MHz": 12.0, "highest_NQR_line_MHz": 3.32}, "Pd5": {"Vzz_1e21_V_per_m2": 0.57, "asymmetry": 0.98, "isotope": "105Pd", "quadrupole_coupling_size_MHz": 9.12, "highest_NQR_line_MHz": 2.42}, "Pd6": {"Vzz_1e21_V_per_m2": -1.0, "asymmetry": 0.61, "isotope": "105Pd", "quadrupole_coupling_size_MHz": 16.0, "highest_NQR_line_MHz": 4.53}, "Pd7": {"Vzz_1e21_V_per_m2": 1.31, "asymmetry": 0.45, "isotope": "105Pd", "quadrupole_coupling_size_MHz": 21.0, "highest_NQR_line_MHz": 6.06}, "Zn": {"Vzz_1e21_V_per_m2": -1.74, "asymmetry": 0.49, "Vzz_axis": "along a", "isotope": "67Zn", "quadrupole_coupling_size_MHz": 5.13, "highest_NQR_line_MHz": 1.48}}}, "structure": {"cell": {"a": 8.978, "b": 5.525, "c": 9.463}, "sites": [["Ni", "2a", 0, 0, 0], ["Pd", "2b", 0.5, 0, 0.1498], ["Pd", "2b", 0.5, 0, 0.65], ["Pd", "4c", 0.2484, 0, 0.8198], ["Pd", "4c", 0.2486, 0, 0.3197], ["Pd", "4d", 0, 0.2492, 0.7464], ["Pd", "4e", 0.5, 0.2501, 0.9012], ["Pd", "8f", 0.2386, 0.2495, 0.0668], ["Zn", "2a", 0, 0, 0.4911]], "relaxed_in": "r²SCAN", "starting_structure": "a calculated one from the Alexandria database"}, "ground_state": {"method": "r²SCAN", "program": "our DFT code", "energy_above_hull_meV_per_atom": 30, "magnetic_order": "ferromagnetic"}, "notes_on_the_results": {"notes": ["The gradient at Pd1, Pd2, Pd3, Pd4, Pd5, Pd6 and Pd7 is what is left of large parts that cancel. In our repeats of gradients over 0.3 × 10²¹ V/m² that passed our other checks, our DFT code's and VASP's sizes differed by over a quarter at 3 of 36 sites of Pd and 12 of 55 of Pt.", "At Ni, Pd1, Pd2, Pd3, Pd4, Pd5, Pd6 and Pd7, a coarser mesh of k-points may change the gradient by up to a quarter, or by 0.04 × 10²¹ V/m² where it is small.", "Where the asymmetry is near 1, Vzz's sign and axis say little."]}, "run_times": {"this_property": ["Our DFT code, r²SCAN single point with electric field gradients, 2 runs (16 atoms, spin-polarised): 9.6 min (384 k-points) and 21 min (864 k-points) on 32 vCPUs (Intel Xeon)."]}}